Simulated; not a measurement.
{"formula": "Ir2Zn11", "space_group": "I-43m", "property": "Mössbauer parameters", "of": {"nucleus": "193Ir"}, "method": {"name": "r²SCAN", "program": "dft", "known_error": "These runs use's own PAW data, which differ from the ground state's."}, "notes": ["Spin–orbit coupling is left out, which can move the gradients at and beside Ir. In our tests it moved some heavy elements' by next to nothing, and Bi's in Bi₂Se₃ by over half."], "structure": {"cell": {"a": 9.019}, "sites": [["Ir", "8c", 0.1734, 0.1734, 0.1734], ["Zn", "8c", 0.3945, 0.3945, 0.3945], ["Zn", "12e", 0.3567, 0, 0], ["Zn", "24g", 0.1916, 0.1916, 0.4578]], "relaxed_in": "r²SCAN", "starting_structure": "a measured one from the Crystallography Open Database"}, "values": {"sites": {"Ir": {"isomer_shift_mm_per_s": -0.72, "quadrupole_splitting_mm_per_s": -0.68, "Vzz_1e21_V_per_m2": -4.4, "asymmetry": 0, "Vzz_axis": "along ⟨111⟩"}}}, "ground_state": {"method": "r²SCAN", "program": "dft", "energy_above_hull_meV_per_atom": 0, "magnetic_order": "none"}, "notes_on_the_results": {"notes": ["The parameters are for atoms at rest. Velocities are for the γ ray of 73 keV. The splitting has the sign of eQVzz, for the ground level's tabulated quadrupole moment Q of +751 mb (Stone, IAEA, INDC(NDS)-0833, 2021).", "By Löwdin's projections in the DFT code, Ir's d orbitals hold 8.65 electrons, and dxy + dx²−y² − (dxz + dyz)/2 − dz² is −0.10, with z along the axis of Vzz. These counts move charge from anions to cations, so they compare only between sites with like neighbours, and to about 0.03 electron. A positive imbalance makes Vzz more positive, but uneven p orbitals, which aren't counted, often outweigh it.", "The isomer shift is against Ir metal, from the density at the nucleus by a straight line that is fitted to the measured shifts of 7 sites. So few sites make the known error itself unsure, and five of them are complex ions, which we calculated in salts of our own choice."]}, "run_times": {"this_property": ["r²SCAN single point with electric field gradients (26 atoms, 7×7×7 k-mesh): 45 s on 4 vCPUs (Intel Xeon).", "r²SCAN single point with electric field gradients on a coarser k-mesh as a check (26 atoms, 6×6×6 k-mesh): 25 s on 4 vCPUs (Intel Xeon).", "r²SCAN single point (26 atoms, 7×7×7 k-mesh): 25 s on 16 vCPUs (AMD EPYC).", "Together these used 11 vCPU-minutes."]}}